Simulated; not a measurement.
{"formula": "K3PdSc2O6", "space_group": "C2/m", "property": "band gap", "method": {"name": "HSE06, without phonons or spin–orbit coupling", "program": "dft", "known_error": "In our one test on a magnet of a 4d or 5d metal HSE06's gap was about 2 eV wider than the measured one, and in 44 magnetic insulators of 3d metals it missed by 0.7 eV on average."}, "notes": ["Whether the gap is direct is judged in the zone of the magnetic cell, which is twice as large as the crystal's primitive cell and folds its bands.", "Excitations within a partly filled d shell can absorb light far below this gap.", "The remaining notes are on the crystal's structure and ground state.", "r²SCAN can choose the wrong magnetic order, or give one to a crystal that really has none."], "values": {"band_gap_eV": 2.52, "gap_type": "indirect", "least_direct_gap_eV": 2.6, "sizes_of_the_largest_moments_within_atomic_spheres_μB": {"Pd": 0.56, "O": 0.17}}, "structure": {"cell": {"a": 5.665, "b": 9.464, "c": 6.404, "beta": 108.39}, "sites": [["K", "2a", 0, 0, 0], ["K", "4g", 0, 0.3352, 0], ["Pd", "2d", 0, 0.5, 0.5], ["Sc", "4h", 0, 0.1641, 0.5], ["O", "4i", 0.2041, 0, 0.6946], ["O", "8j", 0.2246, 0.335, 0.6753]], "relaxed_in": "r²SCAN", "starting_structure": "a calculated one from the Alexandria database"}, "ground_state": {"method": "r²SCAN", "program": "dft", "energy_above_hull_meV_per_atom": 51, "band_gap_eV": 1.22, "magnetic_order": "antiferromagnetic"}, "run_times": {"this_property": ["HSE06 single point with band energies (24 atoms, 30 k-points, bands at 7 k-points, spin-polarised): 85 s on 16 vCPUs (Intel Xeon)."]}}